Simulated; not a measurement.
{"material": "amorphous Al₃₈Hf₃₆La₂₆ oxide", "nominal_atomic_percent": {"Al": 14.18, "Hf": 13.43, "La": 9.7, "O": 62.69}, "how_its_cells_were_made": "The learned potential PET-MAD-S 1.6 cooled 6 melts of about 100 atoms (starting temperature 4300 to 4500 K) at 94 to 99 K/ps, with its pressure corrected to DFT's, to 45% of their starting temperature, and then to 300 K in a few ps. VASP, in r²SCAN+rVV10 without spin, then relaxed each glass's atoms and volume at 0 K. Springs kept the hot anions from pairing. So fast a quench leaves more disorder than a real glass has, and the composition may really crystallise or unmix.", "cell": "Number 4 of 6. One cell's values scatter about the glass's.", "atoms_in_the_cell": {"Al": 14, "Hf": 13, "La": 10, "O": 62}, "structure": {"method": "A learned potential's quench, last relaxed in r²SCAN+rVV10 by our DFT code.", "cubic_cell_side_angstrom": 10.912, "positions_angstrom": {"Al": [[6.34, 8.28, 5.26], [1.1, 2.46, 4.33], [6.56, 10.37, 0.77], [9.53, 10.15, 0.41], [2.41, 9.64, 8.49], [4.7, 8.81, 3.1], [9.76, 6.72, 2.67], [8.09, 9.48, 3.29], [0.98, 10.51, 5.93], [9.94, 5.59, 8.28], [0.27, 7.61, 0.34], [0.9, 0.35, 10.81], [5.61, 2.29, 1.23], [10.09, 4.88, 0.44]], "Hf": [[6.79, 1.85, 7.84], [1.93, 4.41, 6.62], [8.5, 0.08, 5.96], [2.16, 6.33, 9.3], [3.86, 3.11, 3.48], [4.83, 5.35, 0.25], [7.57, 3.64, 10.24], [4.39, 0.16, 5.76], [3.57, 8.81, 0.33], [5.92, 9.61, 8.35], [6.41, 2.64, 4.87], [2.11, 3.37, 0.92], [9.49, 3.86, 5.11]], "La": [[5.79, 5.64, 7.26], [1.91, 6.01, 3.16], [6.67, 5.8, 3.24], [8.98, 1.76, 2.25], [2.93, 7.89, 5.89], [7.87, 7.29, 10.05], [3.54, 1.77, 9.27], [1.62, 10.15, 2.92], [10.74, 1.87, 8.34], [9.61, 7.39, 5.84]], "O": [[3.14, 8.18, 2.26], [8.13, 10.04, 1.56], [6.35, 5.28, 9.69], [9.07, 5.0, 9.7], [4.78, 7.41, 4.33], [3.95, 6.97, 10.24], [6.42, 9.1, 3.63], [10.06, 0.35, 10.09], [9.16, 3.33, 0.61], [1.39, 0.79, 4.75], [9.25, 5.02, 6.74], [3.38, 5.65, 7.49], [2.36, 10.46, 0.66], [5.21, 9.15, 6.39], [7.53, 10.83, 7.81], [3.96, 2.32, 0.7], [2.11, 2.26, 2.69], [7.95, 9.08, 5.71], [2.05, 7.99, 8.04], [7.04, 6.64, 5.49], [8.83, 7.93, 3.42], [6.43, 7.7, 8.24], [10.78, 10.9, 1.48], [7.85, 3.61, 3.83], [9.43, 7.25, 8.18], [8.43, 2.52, 8.8], [6.4, 0.67, 5.49], [2.95, 4.58, 10.32], [10.43, 2.74, 3.63], [5.89, 2.6, 9.44], [6.15, 3.4, 6.74], [8.98, 6.01, 1.29], [1.5, 6.16, 5.43], [4.01, 9.66, 9.32], [3.57, 4.67, 2.03], [5.58, 2.06, 2.97], [0.36, 7.47, 2.11], [3.78, 10.0, 4.14], [8.84, 0.01, 3.96], [0.3, 3.16, 5.99], [6.27, 3.92, 1.01], [5.09, 9.7, 1.46], [5.24, 4.35, 4.36], [6.78, 9.52, 10.19], [4.21, 2.02, 5.16], [2.31, 3.84, 4.62], [9.78, 8.52, 10.88], [1.2, 2.13, 10.6], [9.94, 5.63, 4.05], [2.22, 2.78, 7.78], [0.64, 4.56, 1.55], [6.82, 1.19, 0.68], [0.85, 8.99, 5.06], [5.0, 0.63, 7.75], [10.4, 0.05, 6.73], [2.58, 10.3, 6.79], [0.34, 6.06, 10.44], [5.73, 6.7, 1.34], [1.53, 0.08, 9.11], [8.36, 2.18, 6.0], [0.74, 5.19, 8.09], [1.76, 8.13, 10.54]]}}, "density": {"method": "The volume that VASP's r²SCAN+rVV10 gave after the learned potential's quench.", "known_error": "It was 4% from the measured density (root mean square) in 45 oxide glasses and dense films.", "g_per_cm3": 6.49}, "thermal_conductivity": {"method": "Calculated by the harmonic theory of Allen and Feldman, in r²SCAN+rVV10 without spin, by our plane-wave PAW DFT code. That relaxed the cell's atoms again at its volume, to 0.003 eV/Å, and found its force constants by perturbation theory, at 500 eV and Γ. They were interpolated to 4×4×4 wavevectors, with the long-ranged forces of the Born charges. A mode's diffusivity sums its couplings to the others by the heat flux, and we gave that sum's delta function a Gaussian's standard deviation of 1.2 meV, which is four spacings of the lower half of the modes. The modes have Bose–Einstein statistics, and the structure is frozen at every temperature. Anharmonicity, the long free paths of sound waves, any electrons' heat and a film's interfaces are left out.", "known_error": "It usually reads low, and it failed its check on films. For about 55 bulk oxide glasses at room temperature, it gave a median 0.8 of the measured value, and 0.65 to 1.1 for eight in ten. About a quarter of those were measured as diffusivities, which we multiplied by our own heat capacities. For 19 oxide and nitride films the median was 0.8 too, but that range was 0.5 to 1.6, and it predicted the changes between one laboratory's films no better than assuming none. In–Zn and In–Ga–Zn oxides read 0.45 to 0.75, and no oxide of Hf or Zr could be checked. Other temperatures are nearly unchecked, and the cold values can be much lower still, as Si₃N₄'s was at 100 K.", "at_300_k_w_per_m_k": 0.769, "along_x_y_and_z_at_300_k_w_per_m_k": [0.721, 0.754, 0.833], "by_temperature_w_per_m_k": {"100 K": 0.365, "150 K": 0.514, "200 K": 0.627, "250 K": 0.71, "300 K": 0.769, "400 K": 0.844, "500 K": 0.886, "600 K": 0.911}}, "dielectric_response": {"method": "Perturbation theory in r²SCAN+rVV10 by our DFT code, on a shifted 2×2×2 mesh, with the ions' part from the harmonic modes at Γ. One soft mode can dominate that part in a cell.", "known_error": "These weren't themselves checked against measurements. In 356 oxide cells both constants were a median 2% above those of a method in VASP, whose static constant erred by about 25% against measured oxides. That one was 1.6 to 1.8 times too high for five of nine films with much La or Zr, and only 0.4 to 0.6 of the four highest measured constants, those of Nb₂O₅, SrTa₂O₆, LaLuO₃ and a bismuth borate.", "electronic_dielectric_constant": 3.76, "static_dielectric_constant": 17.3, "mean_born_charges_e": {"Al": 2.82, "Hf": 4.74, "La": 4.15, "O": -2.3}}, "run_times": ["r²SCAN+rVV10 relaxation, perturbation theory with a field and Allen–Feldman sums in our DFT code (99 atoms): 731 s on 16 vCPUs (AMD EPYC)."]}